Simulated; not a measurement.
{"property": "cleavage", "host": "CuBe", "host_structure": "B2", "plane": "(1 1 0)", "series": ["The cleavage of B2 CuBe", "The cleavage of B2 crystals on (1 1 0)"], "definition": "The work of separation is the energy to part the crystal at a cut, per unit area, and so is the sum of the two new faces' energies. The rigid one moves the two sides apart with no atom relaxed, and the traction is its slope with the opening. The cut is the one with the lowest relaxed work that was found in the plane's own cell, and the lowest work also counts any wider cell that was searched. Griffith's toughness is the stress intensity at which a sharp mode-I crack on this plane releases the lowest work, by anisotropic elasticity in plane strain. It is given as a range over the directions of the crack's front. It leaves out lattice trapping and plastic flow, so a ductile metal's real toughness is far higher. The z axis is the plane's normal, so a slab's upper face is (1 1 0).", "method": "r²SCAN in VASP 6.6.1 (a patched build), on 18 atoms that are 17.0 Å thick, in a cell of 2.67 × 3.78 Å, with about 12.5 Å of vacuum once they're apart. The learned potential PET-MAD ranked 2 cuts of the plane's own cell, and searched the lowest for other forms, in 34 relaxations from shakes and bursts of heat. It searched 3 doubled cells likewise, for reconstructions and stepped cuts, in 294 more. r²SCAN then relaxed the starts that are listed, and every value and structure here is DFT's. No atom was added or removed, and a reconstruction of a longer period would be missed. Proposed forms in which a layer peels off were left out, since in a metastable crystal they begin another phase. So were clean faces on which the search's heat or hard shakes had put an atom on another element's site, or sunk one metal below another, which takes diffusion. The slab's middle, with 6 of its atoms, was held as in the crystal. The rest was relaxed on 80 k-points, and the energy is on 200 k-points, with Methfessel–Paxton smearing of 0.2 eV and, where its faces differ, a dipole correction. A relaxation had that only if the slab has a gap and its two vacuum levels differ by over 1 eV. The closed cell has the same points in the plane, and its cut was opened by lengthening its third vector, with fewer points along that as it opens, which can move the curve's tail by up to 3% of the work. All values are from plane waves to 600 eV and the PAW datasets Cu_GW and Be. Stresses were corrected for the basis's Pulay stress. The clean cells were run without spin. PBEsol, RPBE and r²SCAN+rVV10 repeated the key energies, and the traction at r²SCAN's peak, as single points on its structures, strained to their own lattices, but for r²SCAN+rVV10, which is on r²SCAN's. The other functionals had the starting moments of r²SCAN's magnetic states, and tried no others. Bader's charges are from critic2. Neighbours are listed out to 2.82 Å, or to 1.22 times the nearest one's distance if that is more, and gaps are those on the k-mesh. There is no spin–orbit coupling, zero-point motion or temperature.", "known_errors": "The main method missed its check against published measurements, most of them taken from abstracts or at second hand: Griffith's toughness was off by 64% (1.3 MPa√m) at the median of 12 measured planes of metallic crystals, and too low in 9, as plastic flow adds to the real one, and the order was right in 60% of the pairs whose measurements differ by over 30%. The plane of lowest toughness was one that is seen to cleave most readily in 36 of 47 crystals. In a sample of planes, a finer k-mesh or a thicker slab moved the work by under 1%, but by 3% where a face reconstructs deeply. Single points in a second code, our DFT code, on the same structures gave most works within 2%, and all within about 4%. With dispersion a slab still attracts its images: twice the vacuum raised such functionals' works by up to 0.013 J/m², which is 3% of a layered crystal's. A harder search of the wider cells was then added wherever a wider form competes, except in metallic elements, but such a plane may have a still lower one. The traction is that of the cut of the lowest rigid work, and on the learned potential another cut's peak is over 10% lower in 4% of planes.", "rigid_work_of_separation_J_per_m2": {"r2SCAN": 3.91, "PBEsol": 4.06, "RPBE": 3.18, "r2SCAN+rVV10": 4.4}, "relaxed_work_of_separation_J_per_m2": {"r2SCAN": 3.89, "PBEsol": 4.04, "RPBE": 3.17, "r2SCAN+rVV10": 4.38}, "agreement_on_the_lowest_work": "The methods span 1.21 J/m², or 31% of their mean size.", "peak_traction_GPa": {"r2SCAN": 28.2, "PBEsol": 28.4, "RPBE": 23.9, "r2SCAN+rVV10": 29.3}, "agreement_on_the_traction": "The methods span 5.4 GPa, or 20% of their mean size.", "opening_at_the_peak_r2SCAN_ang": 0.6, "Griffith_toughness_r2SCAN_MPa_sqrt_m": [0.88, 1.03], "stiffness_along_the_normal_r2SCAN_GPa": 309, "cut": {"bonds_broken_in_the_cell": "4 Cu–Be of 2.31 Å, 2 Cu–Cu of 2.67 Å, 2 Be–Be of 2.67 Å", "outermost_atoms": "1 Cu + 1 Be on both faces", "gap_between_its_atomic_planes_ang": 1.89, "bonds_broken_per_nm2": 79.2, "rigid_work_per_broken_bond_r2SCAN_eV": 0.31}, "perfect_crystal_r2SCAN": {"space_group": "Pm-3m (221)", "conventional_cell_to_which_the_indices_refer": {"a_ang": 2.672}, "atoms": [{"element": "Cu", "neighbours_ang": "8 Be at 2.314, 6 Cu at 2.672", "bader_charge_e": -1.41}, {"element": "Be", "neighbours_ang": "8 Cu at 2.314, 6 Be at 2.672", "bader_charge_e": 1.41}]}, "rigid_opening_r2SCAN": {"columns": ["opening_ang", "energy_J_per_m2", "traction_GPa"], "rows": ["0 | 0.0 | -0.18", "0.15 | 0.123 | 15.4", "0.3 | 0.424 | 24.0", "0.45 | 0.816 | 27.6", "0.6 | 1.239 | 28.2", "0.8 | 1.788 | 26.2", "1.05 | 2.392 | 21.7", "1.4 | 3.048 | 15.7", "1.9 | 3.558 | 5.74", "2.6 | 3.783 | 1.66", "3.6 | 3.88 | 0.44", "apart | 3.911 | –"]}, "starts_on_the_coarser_mesh_r2SCAN": [{"start": "the rigid cut", "work_J_per_m2": 3.89, "ended": "as the one given"}, {"start": "a shake of the best", "work_J_per_m2": 3.89}], "relaxed_slab_r2SCAN": {"work_function_eV": 5.12, "outermost_atoms_of_either_face": [{"element": "Cu", "depth_ang": 0.0, "moved_outwards_ang": -0.04, "moved_sideways_ang": 0.0, "neighbours_ang": "2 Be at 2.263, 4 Be at 2.314, 4 Cu at 2.671", "bader_charge_e": -1.37}, {"element": "Be", "depth_ang": 0.01, "moved_outwards_ang": -0.05, "moved_sideways_ang": 0.0, "neighbours_ang": "2 Cu at 2.300, 4 Cu at 2.314, 2 Be at 2.618, 2 Be at 2.672", "bader_charge_e": 1.32}, {"element": "Be", "depth_ang": 1.83, "moved_outwards_ang": 0.03, "moved_sideways_ang": 0.0, "neighbours_ang": "2 Cu at 2.263, 6 Cu at 2.318, 2 Be at 2.618, 2 Be at 2.672, 2 Be at 2.705", "bader_charge_e": 1.43}, {"element": "Cu", "depth_ang": 1.89, "moved_outwards_ang": -0.03, "moved_sideways_ang": 0.0, "neighbours_ang": "4 Be at 2.302, 4 Be at 2.315, 2 Cu at 2.638, 4 Cu at 2.671", "bader_charge_e": -1.42}], "structure": {"cell_ang": [[2.672, 0.0, 0.0], [0.0, 3.779, 0.0], [0.0, 0.0, 27.6]], "atoms_ang": ["Cu 0.000 1.889 6.285", "Be -1.336 0.000 6.300", "Cu 0.000 3.779 8.172", "Be -1.336 1.889 8.112", "Cu 0.000 5.668 10.013", "Be -1.336 3.779 10.048", "Cu 0.000 7.557 11.918", "Be -1.336 5.668 11.918", "Cu 0.000 9.446 13.807", "Be -1.336 7.557 13.807", "Cu 0.000 11.336 15.696", "Be -1.336 9.446 15.696", "Cu 0.000 13.225 17.601", "Be -1.336 11.336 17.566", "Cu 0.000 15.114 19.442", "Be -1.336 13.225 19.502", "Cu 0.000 17.003 21.329", "Be -1.336 15.114 21.314"]}}, "run_times": ["r²SCAN relaxation of the crystal, in VASP (2 atoms): 91 s on 16 vCPUs (AMD EPYC).", "a search of cuts and their faces on the learned potential PET-MAD (18 atoms): 93 s on 16 vCPUs (Intel Xeon).", "r²SCAN relaxation of a slab, in VASP (18 atoms): 416 s on 16 vCPUs (AMD EPYC).", "r²SCAN relaxation of a slab, from a shake, in VASP (18 atoms): 574 s on 16 vCPUs (AMD EPYC).", "r²SCAN single point of the closed cell, in VASP (18 atoms): 772 s on 16 vCPUs (AMD EPYC).", "r²SCAN single point of a slab, in VASP, 2 runs (18 atoms): 336 to 517 s each on 16 vCPUs (AMD EPYC, Intel Xeon).", "r²SCAN single point of a partly opened cut, in VASP, 10 runs (18 atoms): 373 to 709 s each on 16 vCPUs (AMD EPYC).", "PBEsol relaxation of the crystal, in VASP (2 atoms): 21 s on 16 vCPUs (AMD EPYC).", "PBEsol single point of the closed cell, in VASP (18 atoms): 244 s on 16 vCPUs (AMD EPYC).", "PBEsol single point of a slab, in VASP, 2 runs (18 atoms): 224 to 249 s each on 16 vCPUs (Intel Xeon).", "PBEsol single point of a partly opened cut, in VASP (18 atoms): 306 s on 16 vCPUs (AMD EPYC).", "RPBE relaxation of the crystal, in VASP (2 atoms): 22 s on 16 vCPUs (AMD EPYC).", "RPBE single point of the closed cell, in VASP (18 atoms): 231 s on 16 vCPUs (Intel Xeon).", "RPBE single point of a slab, in VASP, 2 runs (18 atoms): 303 to 340 s each on 16 vCPUs (AMD EPYC).", "RPBE single point of a partly opened cut, in VASP (18 atoms): 262 s on 16 vCPUs (Intel Xeon).", "r²SCAN+rVV10 single point of the closed cell, in VASP (18 atoms): 378 s on 16 vCPUs (Intel Xeon).", "r²SCAN+rVV10 single point of a slab, in VASP, 2 runs (18 atoms): 551 to 776 s each on 16 vCPUs (AMD EPYC).", "r²SCAN+rVV10 single point of a partly opened cut, in VASP (18 atoms): 606 s on 16 vCPUs (AMD EPYC).", "a search of faces in a wider cell on the learned potential PET-MAD, 3 runs (36 atoms): 231 to 345 s each on 16 vCPUs (AMD EPYC, Intel Xeon).", "r²SCAN phonons and stiffness of the unstrained crystal, in VASP (32 atoms): 627 s on 32 vCPUs (AMD EPYC)."]}